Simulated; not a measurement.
{"material": "amorphous SiO₂/largely crystalline HfO₂ with an oxide layer of 75% Be and 25% Ta", "family": "dipole layers between amorphous silica and largely crystalline hafnia", "design": {"dopant": "Be", "codopant": "Ta", "share": 25}, "added_cations_1e14_per_cm2": {"Be": 5.44, "Ta": 1.81}, "method": "Learned potentials made this structure. NEP89 quenched the two films, and PET-MAD relaxed them, and then, with every mass set to 25 u, melted the middle of the stack at 5000 K, held it at 3200 K for 4.5 ps, cooled it to 1400 K in 9 ps and then to 100 K, and relaxed it. r²SCAN at 500 eV (PAW, Γ point, dipole correction) then relaxed it for up to 12 steps, towards 0.12 eV/Å. Atoms tagged 0 stayed where the potentials put them, and those tagged 2 moved as one body. The undoped stacks' and crystalline oxides' values were calculated beforehand in the DFT code, with the same PAW files. A threshold shift is the vacuum step of a blank, which is the same stack with a layer of HfO₂, less this stack's.", "check_against_measurements": "This method missed its check: for six elements, differences between mean shifts were 0.32 V off, where 0.25 was allowed and predicting no change gives 0.44. That supports a large change's direction, and not its size. The other quantities are unchecked. No measured shift was compared for Be.", "limits": "There is no silicon channel, gate metal or fixed charge, and the layer was put at the interface by hand. The potentials have no explicit long-range electrostatics. PET-MAD's energies favour large dipoles more than r²SCAN's do, so it probably exaggerates differences between layers. The slab's free faces can set its gap. The melt's height is fixed by an assumed volume for each oxide, which the added thickness mostly repeats.", "note": "This is one small glass. Its step scatters from glass to glass by 0.6 to 1.2 V, depending on the layer, so only the mean of many is a prediction. A state's shares are as the DFT code divides it among the atoms, and another division would give other shares.", "zero_of_the_shifts": "The blank only adds HfO₂ to HfO₂, which should shift nothing, yet its vacuum step lies 0.26 ± 0.05 V from that of the stack with no layer, for an unknown cause. So the zero of these shifts is unsure by about that much, and those from the blank were mostly more negative than the measured ones.", "threshold_shift_of_all_cells_V": {"mean": 0.172, "standard_error": 0.075, "cells": 128, "mean_from_the_stack_with_no_layer": 0.437}, "r2SCAN": {"vacuum_step_hafnia_less_silica_eV": -0.928, "slab_gap_eV": 4.14, "highest_filled_state_shares": {"O": 0.95, "Si": 0.0, "Hf": 0.05, "Be": 0.0, "Ta": 0.0}, "lowest_empty_state_shares": {"O": 0.35, "Si": 0.0, "Hf": 0.18, "Be": 0.01, "Ta": 0.46}, "threshold_shift_V": -0.767, "largest_force_left_eV_per_angstrom": 0.093, "dopants": {"Be": {"effective_coordination_number": 3.0, "oxygen_bond_angstrom": 1.558, "share_of_its_oxygens_on_Si": 0.29, "share_of_its_oxygens_on_Hf": 0.59}, "Ta": {"effective_coordination_number": 4.43, "oxygen_bond_angstrom": 1.893, "share_of_its_oxygens_on_Si": 0.0, "share_of_its_oxygens_on_Hf": 0.7}}, "Si_O_Si_bridges": 45, "oxygens_on_one_Si": 7, "O_O_bonds": 0}, "structure_from_the_learned_potentials": {"cell_angstrom": [10.5, 10.5, 28.0], "elements": "O O O O O Si Si O O O O O O O Si O O Si O O O Si Si Si Si O O Si O O O Si O Si O O O O O O O Si O O O Si O Si O O Si Si O O Si O Si O O Si Si O O O Si O Si O O Si O Si O O O O Hf Hf O Hf Hf O O O O O O O O Hf O O Hf Hf O Hf O Hf Hf O O O Hf O Hf Hf O Hf O Hf O O O O Hf O Hf Hf O Hf O Hf O Hf O O O O O O O O O O O O O O O Hf Hf Hf O O O O O O O O O Be Be Ta Be O Be Be Be Ta O O O", "tags": "0001000011000001111000010111010011111001001001101011111011010011100111102112122122111112222121222111112112221121221212221112111222121122212121121111111111111111111", "positions_angstrom": [[8.595, 2.858, 5.131], [7.49, 2.323, 7.441], [4.572, 2.184, 7.726], [5.3, 6.703, 11.068], [8.938, 7.068, 8.382], [7.246, 3.088, 6.032], [4.482, 1.883, 6.136], [7.182, 4.684, 6.315], [0.866, 2.11, 11.477], [4.822, 0.173, 9.341], [0.291, 10.341, 7.796], [3.583, 8.041, 5.679], [9.866, 8.601, 6.089], [5.073, 6.066, 6.243], [10.054, 2.414, 5.733], [2.464, 4.246, 11.537], [2.106, 1.95, 15.669], [4.905, 1.763, 9.232], [3.694, 2.392, 10.119], [5.875, 2.416, 5.452], [7.478, 7.368, 6.281], [3.532, 6.531, 6.283], [8.811, 2.454, 8.363], [4.963, 8.131, 11.663], [6.568, 6.095, 6.818], [8.756, 4.077, 8.863], [2.286, 0.167, 10.226], [2.726, 2.162, 14.199], [2.935, 6.519, 7.804], [3.772, 4.944, 9.516], [10.207, 0.818, 5.395], [3.209, 9.513, 6.267], [4.341, 2.411, 14.178], [10.242, 8.922, 11.562], [0.786, 9.964, 12.218], [2.652, 1.032, 12.961], [9.023, 1.18, 9.324], [2.65, 5.409, 5.47], [6.499, 6.269, 8.439], [6.274, 2.376, 9.881], [4.184, 0.282, 5.891], [2.167, 3.931, 6.01], [1.106, 5.698, 9.683], [8.343, 9.506, 7.908], [10.048, 2.59, 7.343], [8.234, 5.635, 9.212], [7.765, 2.634, 18.979], [9.527, 10.202, 8.805], [0.095, 4.716, 11.993], [0.786, 3.398, 5.307], [3.752, 3.87, 10.744], [1.701, 0.696, 11.678], [9.984, 9.298, 10.025], [3.826, 8.678, 10.585], [0.078, 5.976, 10.952], [2.064, 4.099, 7.645], [3.458, 9.782, 9.462], [9.345, 7.268, 16.943], [1.741, 9.798, 5.671], [1.18, 3.545, 12.206], [8.673, 8.107, 7.113], [3.147, 9.31, 7.869], [0.38, 7.425, 11.629], [9.03, 6.059, 10.557], [7.351, 9.395, 12.846], [3.262, 2.797, 5.606], [2.335, 5.307, 8.716], [4.586, 8.172, 13.245], [7.322, 3.012, 12.267], [6.528, 3.55, 10.998], [8.867, 9.183, 12.349], [0.245, 10.005, 6.205], [3.917, 2.687, 22.802], [4.748, 1.046, 17.264], [1.566, 0.633, 17.83], [1.476, 2.686, 22.863], [8.609, 7.981, 18.785], [2.625, 4.435, 22.437], [9.125, 7.935, 20.848], [8.654, 7.001, 15.102], [0.036, 6.185, 21.338], [9.166, 9.69, 22.799], [5.084, 6.033, 19.182], [2.096, 4.628, 17.296], [0.062, 7.505, 14.487], [7.76, 9.8, 18.95], [5.039, 9.856, 19.199], [9.165, 2.69, 22.801], [6.724, 2.688, 22.856], [2.624, 0.935, 22.436], [6.405, 0.938, 21.038], [7.816, 6.045, 19.024], [7.871, 4.437, 22.43], [3.66, 4.547, 18.715], [1.475, 9.684, 22.861], [0.038, 2.687, 21.332], [9.128, 0.944, 20.845], [8.892, 0.964, 18.646], [3.42, 0.727, 18.803], [4.997, 4.376, 17.183], [2.51, 9.351, 19.127], [10.248, 9.589, 19.037], [2.624, 7.934, 22.438], [6.894, 4.92, 10.219], [6.344, 5.966, 17.606], [5.286, 6.188, 21.328], [6.4, 4.438, 21.039], [7.872, 7.936, 22.43], [7.604, 4.311, 17.181], [6.24, 2.145, 13.706], [3.877, 0.938, 20.851], [1.274, 8.298, 17.038], [6.724, 6.188, 22.854], [3.918, 9.69, 22.808], [6.063, 9.849, 17.522], [3.876, 7.941, 20.851], [1.214, 2.634, 17.39], [7.874, 0.938, 22.428], [1.153, 0.936, 21.047], [0.04, 9.685, 21.332], [9.749, 1.808, 16.85], [8.957, 4.328, 18.788], [2.655, 2.691, 18.807], [5.287, 2.687, 21.329], [6.662, 6.563, 15.618], [5.101, 2.821, 19.247], [10.359, 2.73, 19.166], [1.151, 4.438, 21.051], [1.477, 6.185, 22.869], [3.92, 6.188, 22.805], [7.317, 0.903, 17.181], [6.725, 9.688, 22.856], [2.537, 6.571, 18.852], [10.139, 4.376, 16.967], [9.122, 4.443, 20.846], [3.873, 4.441, 20.848], [9.166, 6.187, 22.81], [10.336, 6.103, 19.185], [1.153, 7.932, 21.05], [6.147, 2.617, 17.574], [5.286, 9.688, 21.333], [0.992, 6.284, 17.622], [5.072, 3.906, 11.665], [6.402, 7.938, 21.039], [9.608, 2.383, 14.462], [10.284, 10.276, 15.213], [8.855, 5.12, 14.552], [7.027, 2.851, 15.339], [7.377, 8.337, 14.124], [6.344, 9.047, 11.634], [6.792, 7.955, 17.737], [6.112, 7.894, 15.01], [5.725, 5.981, 9.861], [0.996, 8.915, 15.274], [4.143, 8.926, 14.516], [2.675, 9.279, 14.691], [2.939, 7.938, 19.537], [1.197, 9.677, 18.341], [9.958, 1.218, 15.413], [8.841, 3.607, 15.599], [5.224, 8.972, 15.687], [1.698, 3.354, 13.711], [6.908, 0.328, 13.46]]}, "structure_after_r2SCAN": {"cell_angstrom": [10.5, 10.5, 28.0], "elements": "O O O O O Si Si O O O O O O O Si O O Si O O O Si Si Si Si O O Si O O O Si O Si O O O O O O O Si O O O Si O Si O O Si Si O O Si O Si O O Si Si O O O Si O Si O O Si O Si O O O O Hf Hf O Hf Hf O O O O O O O O Hf O O Hf Hf O Hf O Hf Hf O O O Hf O Hf Hf O Hf O Hf O O O O Hf O Hf Hf O Hf O Hf O Hf O O O O O O O O O O O O O O O Hf Hf Hf O O O O O O O O O Be Be Ta Be O Be Be Be Ta O O O", "tags": "0001000011000001111000010111010011111001001001101011111011010011100111102112122122111112222121222111112112221121221212221112111222121122212121121111111111111111111", "positions_angstrom": [[8.595, 2.858, 5.131], [7.49, 2.323, 7.441], [4.572, 2.184, 7.726], [5.125, 6.514, 10.952], [8.938, 7.068, 8.382], [7.246, 3.088, 6.032], [4.482, 1.883, 6.136], [7.182, 4.684, 6.315], [0.919, 2.12, 11.401], [4.802, 0.161, 9.364], [0.291, 10.341, 7.796], [3.583, 8.041, 5.679], [9.866, 8.601, 6.089], [5.073, 6.066, 6.243], [10.054, 2.414, 5.733], [2.529, 4.253, 11.641], [2.032, 1.483, 15.53], [4.869, 1.75, 9.235], [3.676, 2.365, 10.154], [5.875, 2.416, 5.452], [7.478, 7.368, 6.281], [3.532, 6.531, 6.283], [8.811, 2.454, 8.363], [4.899, 7.944, 11.57], [6.568, 6.095, 6.818], [8.786, 4.076, 8.852], [2.238, 0.108, 10.162], [2.699, 1.902, 14.138], [2.935, 6.519, 7.804], [3.741, 4.864, 9.488], [10.207, 0.818, 5.395], [3.209, 9.513, 6.267], [4.31, 2.163, 14.154], [10.206, 8.873, 11.53], [0.664, 10.0, 12.158], [2.672, 0.87, 12.836], [9.029, 1.181, 9.324], [2.65, 5.409, 5.47], [6.499, 6.269, 8.439], [6.252, 2.371, 9.834], [4.184, 0.282, 5.891], [2.167, 3.931, 6.01], [1.116, 5.664, 9.694], [8.343, 9.506, 7.908], [10.048, 2.59, 7.343], [8.277, 5.626, 9.221], [7.65, 2.006, 18.821], [9.527, 10.202, 8.805], [0.149, 4.692, 12.021], [0.786, 3.398, 5.307], [3.758, 3.855, 10.765], [1.654, 0.653, 11.595], [9.935, 9.25, 9.998], [3.801, 8.625, 10.542], [0.12, 5.952, 10.98], [2.064, 4.099, 7.645], [3.446, 9.752, 9.449], [9.217, 6.656, 16.777], [1.741, 9.798, 5.671], [1.227, 3.503, 12.228], [8.673, 8.107, 7.113], [3.147, 9.31, 7.869], [0.445, 7.421, 11.592], [9.071, 6.041, 10.573], [7.293, 9.059, 12.805], [3.262, 2.797, 5.606], [2.335, 5.307, 8.716], [4.536, 7.898, 13.138], [7.298, 2.81, 12.222], [6.542, 3.493, 10.994], [8.83, 8.98, 12.336], [0.245, 10.005, 6.205], [3.794, 2.025, 22.644], [4.647, 0.412, 17.128], [1.456, -0.027, 17.614], [1.352, 2.024, 22.704], [8.497, 7.356, 18.634], [2.502, 3.774, 22.278], [9.002, 7.274, 20.69], [8.553, 6.469, 14.938], [-0.087, 5.523, 21.18], [9.042, 9.029, 22.64], [4.995, 5.378, 19.002], [2.037, 3.973, 17.17], [-0.033, 7.0, 14.34], [7.638, 9.178, 18.816], [4.904, 9.186, 19.04], [9.042, 2.028, 22.642], [6.6, 2.026, 22.697], [2.5, 0.274, 22.277], [6.281, 0.276, 20.879], [7.707, 5.419, 18.867], [7.748, 3.775, 22.271], [3.596, 3.875, 18.556], [1.352, 9.022, 22.703], [-0.085, 2.026, 21.174], [9.004, 0.282, 20.686], [8.775, 0.34, 18.485], [3.3, 0.063, 18.644], [4.926, 3.732, 17.008], [2.373, 8.709, 19.002], [10.133, 8.947, 18.867], [2.501, 7.272, 22.28], [6.943, 4.882, 10.239], [6.258, 5.345, 17.426], [5.163, 5.526, 21.17], [6.277, 3.776, 20.88], [7.748, 7.275, 22.272], [7.546, 3.708, 17.025], [6.159, 1.818, 13.551], [3.754, 0.276, 20.692], [1.172, 7.649, 16.909], [6.601, 5.526, 22.695], [3.794, 9.028, 22.649], [5.966, 9.223, 17.394], [3.752, 7.28, 20.693], [1.118, 2.012, 17.276], [7.751, 0.276, 22.269], [1.03, 0.275, 20.888], [-0.084, 9.023, 21.173], [9.621, 1.261, 16.69], [8.859, 3.71, 18.64], [2.544, 2.019, 18.687], [5.164, 2.026, 21.171], [6.559, 6.023, 15.407], [4.997, 2.188, 19.077], [10.241, 2.073, 19.019], [1.028, 3.776, 20.892], [1.354, 5.523, 22.71], [3.797, 5.526, 22.646], [7.229, 0.269, 17.015], [6.602, 9.026, 22.698], [2.446, 5.932, 18.708], [10.092, 3.785, 16.848], [8.999, 3.782, 20.687], [3.75, 3.78, 20.69], [9.042, 5.525, 22.651], [10.237, 5.454, 19.024], [1.029, 7.27, 20.891], [6.057, 1.978, 17.413], [5.163, 9.027, 21.174], [0.925, 5.632, 17.482], [5.098, 3.864, 11.66], [6.279, 7.277, 20.881], [9.553, 1.815, 14.298], [10.106, 9.686, 15.165], [8.83, 4.584, 14.454], [6.99, 2.292, 15.205], [7.297, 7.919, 14.008], [6.348, 8.736, 11.535], [6.693, 7.327, 17.583], [6.018, 7.386, 14.844], [5.749, 5.883, 9.799], [0.879, 8.376, 15.193], [4.027, 8.484, 14.453], [2.54, 8.785, 14.581], [2.842, 7.3, 19.382], [1.082, 9.031, 18.19], [9.814, 0.644, 15.269], [8.812, 3.039, 15.464], [5.105, 8.389, 15.599], [1.701, 3.16, 13.724], [6.777, -0.019, 13.39]]}, "run_times": ["melt and quench of 2 cells with the learned potential PET-MAD, 64 runs (163 atoms): 3,108 to 7,064 s each on 4 vCPUs (AMD EPYC).", "r²SCAN relaxation, 128 runs (163 atoms): 104 to 1,560 s each on 16 vCPUs (AMD EPYC, Intel Xeon).", "HSE06 single point, 4 runs (163 atoms): 369 to 661 s each on 16 vCPUs (AMD EPYC, Intel Xeon)."]}